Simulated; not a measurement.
{"formula": "BaNb3O7N", "space_group": "Cm", "property": "refractive index and optical absorption", "method": {"name": "r²SCAN by independent particles, moved to HSE06's gap, without excitons, local fields, phonons or spin–orbit coupling", "program": "dft", "known_error": "In our tests on 54 crystals with direct gaps over 1.2 eV, it missed the refractive index measured below the gap by 3% on average, while Abbe numbers were about a quarter too high, and absorption near the edge was often only half the measured."}, "notes": ["The onsets share the error of HSE06's gap. In our tests on 25 oxides of early transition metals to which it gave 2 to 4 eV, HSE06 missed the measured gap, mostly an edge of absorption, by 0.4 eV on average, and was usually too wide.", "The remaining notes are on the crystal's structure and ground state.", "The gap in r²SCAN is typically 20 to 30% too narrow, by our tests."], "caution": "The crystal's structure or ground state is in some doubt; see the notes after the results.", "values": {"refractive_index_at_long_wavelengths": 2.17, "electronic_permittivity": 4.72, "refractive_index_at_589_nm": 2.25, "refractive_index_at_589_nm_by_polarisation": {"along b": 2.18, "at 39° from c": 2.26, "at 40° from a": 2.32}, "birefringence_at_long_wavelengths": 0.124, "birefringence_at_589_nm": 0.138, "abbe_number": null, "onset_of_direct_absorption_at_1_per_μm_eV": 3.34, "onset_above_band_gap_eV": 1.18, "onset_of_direct_absorption_at_10_per_μm_eV": 4.3, "direct_absorption_at_589_nm_per_μm": 0, "efficiency_of_an_ideal_solar_cell_0.5_μm_thick_by_direct_absorption_percent": 3.6}, "structure": {"cell": {"a": 20.93, "b": 3.834, "c": 8.969, "beta": 89.1}, "sites": [["Ba", "2a", 0, 0, 0], ["Ba", "2a", 0.0264, 0, 0.5388], ["Nb", "2a", 0.2463, 0, 1.0236], ["Nb", "2a", 0.3779, 0, 0.3207], ["Nb", "2a", 0.3712, 0, 0.7051], ["Nb", "2a", 0.6373, 0, 0.8298], ["Nb", "2a", 0.6406, 0, 0.2257], ["Nb", "2a", 0.7634, 0, 0.5245], ["O", "2a", 0.1626, 0, 0.1896], ["O", "2a", 0.1595, 0, 0.8846], ["O", "2a", 0.2971, 0, 0.5164], ["O", "2a", 0.308, 0, 0.1709], ["O", "2a", 0.2976, 0, 0.8586], ["O", "2a", 0.4253, 0, 0.5221], ["O", "2a", 0.4321, 0, 0.8414], ["O", "2a", 0.4461, 0, 0.1984], ["O", "2a", 0.5782, 0, 0.3655], ["O", "2a", 0.5891, 0, 0.0487], ["O", "2a", 0.7181, 0, 0.3483], ["O", "2a", 0.7224, 0, 0.0327], ["O", "2a", 0.8504, 0, 0.677], ["O", "2a", 0.8628, 0, 0.3528], ["N", "2a", 0.5628, 0, 0.7371], ["N", "2a", 0.7026, 0, 0.6639]], "relaxed_in": "r²SCAN", "starting_structure": "a calculated one from the Materials Project"}, "ground_state": {"method": "r²SCAN", "program": "dft", "energy_above_hull_meV_per_atom": 102, "magnetic_order": "none"}, "notes_on_the_results": {"notes": ["Every transition is moved up by 0.79 eV, which makes the least direct gap 2.17 eV, as in HSE06. That is also its band gap, to within 0.02 eV.", "The transition across r²SCAN's least direct gap, at Γ, is forbidden or nearly so: its Kane energy 2|p|²/m is under 0.01 eV. The first transition at that point whose mean Kane energy is 1 eV or more lies 2.27 eV higher.", "Direct absorption that is under 1 per μm, but can still matter in a thick piece, begins at the least direct gap of 2.17 eV.", "Some polarisation reaches 1 per μm at 3.12 eV, and at 3.60 eV all of them do, a spread of 0.47 eV. The first polarisation lies along b and the last along b, 0° apart. In between, the strongest absorption falls back to 0.87 per μm, at 3.23 eV.", "Up to 9 eV, the mean ε₂, smoothed by 0.1 eV, has a peak of 6.2 at 6.7 eV.", "The mean index rises by 0.0666 from 656 to 486 nm, for an Abbe number of 18.8, which doesn't count, since the crystal absorbs at or near those wavelengths.", "Sunlight (AM1.5G) offers 11.4 mA/cm² above the band gap of 2.16 eV, of which a film 500 nm thick on a mirror, with no reflection at its front, absorbs 2.1. With only the radiative loss of a perfect absorber with that gap, a film's efficiency would be 3.6%.", "The remaining notes are on the crystal's structure and ground state.", "The crystal's relaxation moved far from the starting structure.", "Another structure of this formula, one from the Materials Project in space group Cm too but with its atoms arranged differently, lies 17 meV per atom below the crystal."]}, "run_times": {"this_property": ["HSE06 single point with band energies (24 atoms, 60 k-points, bands at 3 k-points): 86 s on 32 vCPUs (Intel Xeon).", "r²SCAN single point with independent-particle optics (24 atoms, 60 k-points, 30-point k-mesh for the optics, 212 bands, k·p interpolation between the k-points): 2.4 min on 4 vCPUs (Intel Xeon).", "r²SCAN single point with independent-particle optics (24 atoms, 60 k-points, 1 k-point for the optics, 72 empty bands): 22 s on 16 vCPUs (AMD EPYC).", "Together these used 61 vCPU-minutes."]}}